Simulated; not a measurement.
{"formula": "MgZn2S3", "space_group": "Imm2", "property": "surface energy and band edges", "of": {"face": "(1 3 2)", "terminations": ["MgZn2S3, with MgZn2S3 at 1.94 Å beneath it as cut", "MgZn2S3, with MgZn2S3 at 1.94 Å beneath it as cut"]}, "method": {"name": "r²SCAN on a slab, with HSE06 for the band edges that are marked so", "program": "dft", "known_error": "In our tests on ten faces, ionisation energies were on average 0.4 eV off in HSE06 and 0.8 in r²SCAN, and up to 1.1 and 1.7 too low (MgO), and seven faces' affinities 0.3 and 0.4 eV off on average, and up to 0.9 and 1.2; the surface energy is untested."}, "notes": ["The cut breaks 6.3 Zn–S (2.34 to 2.35 Å) and 3.1 Mg–S (2.43 to 2.45 Å) bonds per nm², for the two new faces together.", "The slab's two sides end in the same planes, but their atoms may lie differently, so its energy and stress are their means, and any pair of numbers has one for each.", "The slab is bare and stoichiometric. A learned potential (PET-OMat) chose its cut and starting positions, from which r²SCAN relaxed it, with its middle held. A reconstruction may have been missed.", "The remaining notes are on the crystal's structure and ground state.", "The gap in r²SCAN is typically 20 to 30% too narrow, by our tests."], "values": {"mean_surface_energy_J_per_m2": 0.58, "ionisation_energy_eV": [6.47, 6.46], "electron_affinity_eV": [3.38, 3.36], "ionisation_energy_hse06_eV": [6.91, 6.9], "electron_affinity_hse06_eV": [3.22, 3.2], "mean_tensile_surface_stress_averaged_over_directions_N_per_m": 0.1, "outer_atoms_move_out_from_slab_middle_A": [{"S": 0.11, "Zn": -0.45, "Mg": -0.3}, {"S": 0.11, "Zn": -0.45, "Mg": -0.34}]}, "structure": {"cell": {"a": 3.869, "b": 11.63, "c": 5.489}, "sites": [["Mg", "2a", 0, 0, 0], ["Zn", "4d", 0, 0.3315, 0.001], ["S", "2b", 0, 0.5, 0.2335], ["S", "4d", 0, 0.1716, 0.2585]], "relaxed_in": "r²SCAN", "starting_structure": "a calculated one from the Alexandria database", "slab": {"atoms": 54, "thickness_A": 17.4, "surface_cell": {"a": 6.71, "b": 9.49, "gamma": 89.9}}}, "ground_state": {"method": "r²SCAN", "program": "dft", "energy_above_hull_meV_per_atom": 21, "magnetic_order": "none"}, "run_times": {"this_property": ["The learned potential PET-OMat, first guess at the structure, which DFT may not use (6 atoms): 12 s on 4 vCPUs (AMD EPYC).", "The learned potential PET-OMat, screening and relaxations of candidate slabs, 3 runs (at most 128 atoms): from 23 s (1 face) to 2.4 min (14 faces) on 16 vCPUs (Intel Xeon), summing to 3.2 min.", "r²SCAN relaxation in a fixed cell (18 atoms, 15 k-points, cell with vacuum, 3 steps): 26 s on 4 vCPUs (AMD EPYC).", "r²SCAN relaxation in a fixed cell, 5 runs (cell with vacuum): from 17 s (24 atoms, 15 k-points, 4 steps) to 36 s (54 atoms, 6 k-points, 5 steps) on 16 vCPUs (AMD EPYC), summing to 2.4 min.", "r²SCAN single point, 9 runs: from 9 s (6 atoms, 104 k-points) to 62 s (36 atoms, 8 k-points, cell with vacuum) on 4 vCPUs (AMD EPYC), summing to 4.6 min.", "r²SCAN single point, 4 runs (cell with vacuum): from 23 s (36 atoms, 9 k-points) to 32 s (54 atoms, 9 k-points) on 16 vCPUs (AMD EPYC), summing to 1.9 min.", "r²SCAN single point with band energies, 3 runs (cell with vacuum): from 27 s (24 atoms, 24 k-points, bands at 33 k-points) to 85 s (54 atoms, 9 k-points, bands at 17 k-points) on 16 vCPUs (AMD EPYC), summing to 3.0 min.", "r²SCAN single point with band energies, 2 runs (6 atoms, bands at 1 k-point): 6 s (48 k-points) and 8 s (72 k-points) on 4 vCPUs (AMD EPYC).", "HSE06 single point (6 atoms, 48 k-points): 8 s on 16 vCPUs (AMD EPYC).", "HSE06 single point, 3 runs (cell with vacuum): from 1.8 min (18 atoms, 12 k-points) to 13 min (36 atoms, 6 k-points) on 16 vCPUs (AMD EPYC), summing to 20 min.", "Together these used 8.6 vCPU-hours.", "These runs were for 3 cuts of its faces together."]}}